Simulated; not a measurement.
{"formula": "Cu2InBS4", "space_group": "I-4", "property": "phonon spectrum", "method": {"name": "harmonic phonons by finite displacements in r²SCAN", "program": "The DFT code for the forces and phonopy 4.13 for the interpolation, with our own scripts for the force constants and sums", "known_error": "In our tests of r²SCAN on insulators without moments, the highest optical frequency at Γ, without any longitudinal shift, was typically 1.3% from the measured one (91 crystals) and the entropy at 298 K 1.2% (62), with nine in ten within about 6 and 4%, but one soft polar mode was 30% too low."}, "notes": ["The force constants are from frozen waves at 10 distinct wavevectors, on a superlattice that is at least 14 Å across.", "The LO–TO splitting is from Born charges and ε∞ found by perturbation theory with r²SCAN.", "The optical frequencies at Γ are without the shift of the longitudinal modes.", "The sums over the modes are given whether or not the crystal survives to each temperature, and leave out anharmonicity and thermal expansion.", "An instability between the calculated wavevectors could be missed, as could a weak one to a uniform strain.", "The Debye temperature is that of a Debye spectrum with the same mean frequency, and can lie far from the usual one, which rests on the sound waves.", "The dispersion's lines are in the reciprocal axes of the conventional cell, and run from Γ up to the wave that doubles the primitive cell. A point with * is interpolated, which is least sure for the lowest branches, and can make a real mode imaginary. At ζ = 0 the longitudinal modes have their shift for that direction.", "Wavevectors q are in the reciprocal axes of the conventional cell.", "The remaining notes are on the crystal's structure and ground state.", "r²SCAN puts Cu's and Ag's filled d levels too high, so such a compound's gap is typically 0.6 to 1.1 eV too narrow, and can close."], "structure": {"cell": {"a": 5.22, "c": 10.256}, "sites": [["Cu", "2a", 0, 0, 0], ["Cu", "2c", 0, 0.5, 0.25], ["In", "2b", 0, 0, 0.5], ["B", "2d", 0, 0.5, 0.75], ["S", "8g", 0.2027, 0.2654, 0.8564]], "relaxed_in": "r²SCAN", "starting_structure": "a calculated one, made by putting other elements into a structure from the Materials Project or the Crystallography Open Database and relaxing it with the learned potential PET-OMat"}, "values": {"has_imaginary_modes": false, "highest_frequency_cm-1": 614, "optical_frequencies_at_gamma_cm-1": [76, 76, 102, 108, 118, 118, 189, 189, 236, 285, 285, 305, 311, 325, 356, 356, 385, 393, 582, 583, 583], "highest_longitudinal_frequency_at_gamma_cm-1": 606, "frequencies_at_zone_boundary_cm-1": {"q = (0, 0, 1)": [66, 66, 78, 78, 89, 94, 107, 107, 139, 206, 206, 234, 276, 276, 288, 308, 347, 350, 350, 368, 398, 601, 601, 604], "q = (1/2, 1/2, 0)": [66, 74, 75, 80, 81, 91, 99, 122, 133, 200, 212, 245, 274, 276, 279, 308, 326, 342, 371, 378, 402, 592, 595, 614], "q = (1/2, 0, 1/2)": [68, 70, 81, 87, 90, 107, 111, 116, 133, 176, 211, 247, 269, 289, 293, 309, 320, 358, 368, 375, 393, 569, 599, 607]}, "dispersion_cm-1": {"(ζ, 0, 0)": {"ζ = 0": [0, 0, 0, 76, 76, 102, 108, 118, 119, 189, 203, 236, 285, 287, 305, 311, 325, 356, 361, 385, 393, 582, 583, 606], "ζ = 1/4*": [42, 51, 76, 77, 83, 99, 106, 118, 121, 186, 205, 240, 272, 286, 301, 314, 323, 359, 364, 382, 393, 573, 590, 606], "ζ = 1/2": [68, 71, 78, 86, 93, 108, 110, 120, 127, 176, 213, 247, 268, 288, 293, 310, 321, 358, 367, 374, 394, 569, 600, 607], "ζ = 3/4*": [70, 73, 78, 85, 86, 98, 109, 113, 135, 188, 211, 242, 273, 285, 299, 302, 331, 354, 357, 372, 395, 586, 604, 605], "ζ = 1": [66, 66, 78, 78, 89, 94, 107, 107, 139, 206, 206, 234, 276, 276, 288, 308, 347, 350, 350, 368, 398, 601, 601, 604]}, "(ζ, ζ, 0)": {"ζ = 0": [0, 0, 0, 76, 76, 102, 108, 118, 119, 189, 203, 236, 285, 287, 305, 311, 325, 356, 361, 385, 393, 582, 583, 606], "ζ = 1/8*": [27, 37, 61, 76, 79, 101, 107, 116, 122, 192, 198, 239, 280, 284, 303, 315, 323, 356, 364, 383, 393, 578, 586, 607], "ζ = 1/4": [50, 66, 76, 80, 95, 101, 106, 112, 127, 191, 200, 244, 270, 281, 296, 317, 322, 349, 373, 379, 396, 575, 594, 607], "ζ = 3/8*": [65, 74, 77, 81, 85, 95, 101, 120, 132, 196, 208, 247, 267, 278, 287, 311, 325, 343, 373, 377, 400, 582, 601, 608], "ζ = 1/2": [66, 74, 75, 80, 81, 91, 99, 122, 133, 200, 212, 245, 274, 276, 279, 308, 326, 342, 371, 378, 402, 592, 595, 614]}, "(0, 0, ζ)": {"ζ = 0": [0, 0, 0, 76, 76, 104, 109, 118, 118, 189, 189, 252, 285, 285, 305, 311, 325, 356, 356, 389, 393, 583, 583, 603], "ζ = 1/4*": [26, 26, 43, 76, 76, 103, 108, 117, 117, 191, 191, 250, 284, 284, 302, 312, 328, 356, 356, 384, 396, 586, 586, 603], "ζ = 1/2": [48, 48, 77, 77, 78, 98, 112, 113, 113, 197, 197, 245, 281, 281, 296, 312, 335, 353, 353, 378, 398, 592, 592, 603], "ζ = 3/4*": [61, 61, 78, 78, 91, 93, 109, 109, 128, 203, 203, 238, 278, 278, 290, 310, 342, 351, 351, 371, 398, 598, 598, 604], "ζ = 1": [66, 66, 78, 78, 89, 94, 107, 107, 139, 206, 206, 234, 276, 276, 288, 308, 347, 350, 350, 368, 398, 601, 601, 604]}}, "density_of_states": {"bin_width_cm-1": 40, "percent_of_modes": [0, 13, 20, 4, 4, 4, 9, 12, 9, 12, 0, 0, 0, 0, 7, 5]}, "mean_frequency_cm-1": 259, "mean_frequency_by_element_cm-1": {"Cu": 113, "In": 128, "B": 544, "S": 294}, "debye_temperature_of_the_mean_frequency_K": 498, "widest_gap_cm-1": 166, "branch_groups": [{"branches": 9, "range_cm-1": [0, 139], "kinetic_energy_percent": {"Cu": 59, "In": 28, "S": 13}}, {"branches": 2, "range_cm-1": [175, 213], "kinetic_energy_percent": {"S": 75, "Cu": 15}}, {"branches": 1, "range_cm-1": [234, 252], "kinetic_energy_percent": {"S": 72, "Cu": 12}}, {"branches": 9, "range_cm-1": [266, 402], "kinetic_energy_percent": {"S": 91}}, {"branches": 3, "range_cm-1": [568, 614], "kinetic_energy_percent": {"B": 87, "S": 13}}], "zero_point_energy_meV_per_atom": 48.2, "vibrational_free_energy_meV_per_atom": {"50 K": 48, "100 K": 45, "200 K": 30, "298 K": 6, "600 K": -107, "1000 K": -314}, "vibrational_entropy_J_per_K_mol_atoms": {"50 K": 3.0, "100 K": 8.9, "200 K": 19.3, "298 K": 27.3, "600 K": 43.2, "1000 K": 55.6}, "isochoric_heat_capacity_J_per_K_mol_atoms": {"50 K": 5.8, "100 K": 11.6, "200 K": 18.3, "298 K": 21.3, "600 K": 23.9, "1000 K": 24.5}, "isochoric_specific_heat_at_298_K_J_per_g_K": 0.447, "mean_on_site_force_constant_N_per_m": {"Cu": 60, "In": 167, "B": 200, "S": 184}, "rms_displacement_along_one_axis_at_298_K_Å": {"Cu": 0.118, "In": 0.094, "B": 0.086, "S": 0.085}, "rms_displacement_along_one_axis_at_0_K_Å": {"Cu": 0.052, "In": 0.04, "B": 0.059, "S": 0.048}, "rms_displacement_by_axis_at_298_K_Å": {"Cu": {"c": 0.116, "perpendicular to c": 0.12}, "In": {"c": 0.091, "perpendicular to c": 0.096}, "B": {"c": 0.086, "perpendicular to c": 0.087}, "S": {"c": 0.087, "perpendicular to c": 0.085}}}, "ground_state": {"method": "r²SCAN", "program": "dft", "energy_above_hull_meV_per_atom": 27, "magnetic_order": "none"}, "notes_on_the_results": {"notes": ["The zone's boundary is listed only where a wave doubles the cell. The softest mode there has 43% of its kinetic energy on In, 35% on Cu and 20% on S, and moves the atoms mostly perpendicular to c."]}, "run_times": {"this_property": ["r²SCAN single point, 15 runs (8 atoms, 256 k-points): 11 to 29 s each on 4 vCPUs (AMD EPYC), summing to 5.8 min.", "r²SCAN single point, 117 runs: from 11 s (16 atoms, 128 k-points) to 59 s (32 atoms, 64 k-points) on 16 vCPUs, summing to 52 min.", "r²SCAN DFPT permittivity and Born charges with their ground state (8 atoms, 5×5×5 k-mesh, further k-points of its own for the field's response): 50 s on 4 vCPUs (AMD EPYC 9R45).", "phonopy, phonon spectrum and thermal properties from given force constants (8 atoms): 4 s on 4 vCPUs (AMD EPYC).", "phonopy, phonon density of states from given force constants (8 atoms): 3 s on 4 vCPUs (AMD EPYC).", "phonopy, phonon dispersion from given force constants (8 atoms): 2 s on 4 vCPUs (AMD EPYC).", "Together these used 14 vCPU-hours."]}}